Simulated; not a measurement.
{"formula": "Rb4HgBr6", "space_group": "R-3c", "property": "electric field gradients and quadrupole couplings", "method": {"name": "r²SCAN+rVV10", "program": "dft", "known_error": "These runs use's own PAW data, which differ from the ground state's."}, "notes": ["The gradients are for atoms at rest. Vzz is the tensor's principal value of largest size. A coupling is the size of eQVzz/h, for the isotope's tabulated quadrupole moment Q (Stone, IAEA, INDC(NDS)-0833, 2021). A site's number counts its element's sites in the structure's order.", "Spin–orbit coupling is left out, which can move the gradients at and beside Hg. In our tests it moved some heavy elements' by next to nothing, and Bi's in Bi₂Se₃ by over half.", "We haven't compared a gradient at Hg with measurement, so the known error doesn't cover it.", "The remaining notes are on the crystal's structure and ground state.", "The gap of a halide in r²SCAN+rVV10 is typically 25 to 35% too narrow, by our tests."], "values": {"sites": {"Rb1": {"Vzz_1e21_V_per_m2": -4.28, "asymmetry": 0.0, "isotope": "87Rb", "quadrupole_coupling_size_MHz": 13.8, "highest_NQR_line_MHz": 6.9}, "Rb2": {"Vzz_1e21_V_per_m2": -2.27, "asymmetry": 0.11, "isotope": "87Rb", "quadrupole_coupling_size_MHz": 7.32, "highest_NQR_line_MHz": 3.67}, "Hg": {"Vzz_1e21_V_per_m2": -0.121, "asymmetry": 0.0, "Vzz_axis": "along c", "isotope": "201Hg", "quadrupole_coupling_size_MHz": 1.13, "highest_NQR_line_MHz": 0.566}, "Br": {"Vzz_1e21_V_per_m2": 17.8, "asymmetry": 0.15, "isotope": "79Br", "quadrupole_coupling_size_MHz": 133, "highest_NQR_line_MHz": 66.7}}}, "structure": {"cell": {"a": 12.947, "c": 16.183}, "sites": [["Rb", "6a", 0, 0, 0.25], ["Rb", "18e", 0.3808, 0, 0.25], ["Hg", "6b", 0, 0, 0], ["Br", "36f", 0.0325, 0.1939, 0.3984]], "relaxed_in": "r²SCAN+rVV10", "starting_structure": "a guess, made by putting other elements into another crystal's structure, and relaxing or resizing it with learned potentials"}, "ground_state": {"method": "r²SCAN+rVV10", "program": "dft", "energy_above_hull_meV_per_atom": 0, "magnetic_order": "none"}, "run_times": {"this_property": ["r²SCAN+rVV10 single point with electric field gradients (22 atoms, 54 k-points): 14 s on 4 vCPUs (Intel Xeon)."]}}